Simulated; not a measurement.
{"formula": "K2NpO4(O2)", "space_group": "C2/m", "property": "refractive index and optical absorption", "method": {"name": "r²SCAN by independent particles, moved to HSE06's gap, without excitons, local fields, phonons or spin–orbit coupling", "program": "dft", "known_error": "We have no test on magnets, and in our tests on 54 other crystals with direct gaps over 1.2 eV, it missed the refractive index measured below the gap by 3% on average."}, "notes": ["Spin–orbit coupling, which is left out, narrows the band gap by an estimated 0.11 eV, and may move the onsets by as much.", "The onsets share the error of HSE06's gap. We have no test on such magnets, and in our tests on 44 magnetic insulators of 3d metals HSE06 missed the measured gap by 0.7 eV on average.", "Coordinates of k are in the reciprocal axes of the conventional cell.", "The remaining notes are on the crystal's structure and ground state.", "Where the moments lie on non-metals, the gap in r²SCAN can be far narrower than a hybrid functional's.", "With spin–orbit coupling a gap in r²SCAN is usually too narrow, so it needn't be nearer the real one than the gap without.", "r²SCAN can choose the wrong magnetic order, or give one to a crystal that really has none."], "caution": "The crystal's structure or ground state is in some doubt; see the notes after the results.", "structure": {"cell": {"a": 7.421, "b": 11.231, "c": 5.363, "beta": 130.37}, "sites": [["K", "4g", 0, 0.3325, 0], ["Np", "2a", 0, 0, 0], ["O", "4i", 0.1038, 0, 0.5353], ["O", "8j", 0.2241, 0.1203, 0.1569]], "relaxed_in": "r²SCAN", "starting_structure": "a calculated one from the Alexandria database"}, "values": {"refractive_index_at_long_wavelengths": 1.73, "electronic_permittivity": 3.0, "refractive_index_at_589_nm": 1.79, "refractive_index_at_589_nm_by_polarisation": {"at 29° from c": 1.66, "along b": 1.82, "at 11° from a": 1.88}, "birefringence_at_long_wavelengths": 0.233, "birefringence_at_589_nm": 0.228, "abbe_number": null, "onset_of_direct_absorption_at_1_per_μm_eV": 2.89, "onset_above_band_gap_eV": 0.32, "onset_of_direct_absorption_at_10_per_μm_eV": 4.45, "direct_absorption_at_589_nm_per_μm": 0, "efficiency_of_an_ideal_solar_cell_0.5_μm_thick_by_direct_absorption_percent": 5.4}, "ground_state": {"method": "r²SCAN", "program": "dft", "energy_above_hull_meV_per_atom": 113, "magnetic_order": "ferromagnetic", "kind_of_order_is_decided_in_this_method": false}, "notes_on_the_results": {"notes": ["Every transition is moved up by 1.62 eV, which makes the least direct gap 2.57 eV, as in HSE06. That is also its band gap.", "The transition across r²SCAN's least direct gap, at the zone-boundary point k = (0, 0, 0.5), is forbidden or nearly so: its Kane energy 2|p|²/m is under 0.01 eV. No transition at that point up to 3.0 eV higher has a mean Kane energy of 1 eV.", "Direct absorption that is under 1 per μm, but can still matter in a thick piece, begins at the least direct gap of 2.57 eV.", "Some polarisation reaches 1 per μm at 2.88 eV, and each has done so by 4.22 eV. But they don't all reach it at once until 4.47 eV.", "Up to 10 eV, the mean ε₂, smoothed by 0.1 eV, has 5 peaks, of which the lowest in energy and the most prominent are 0.75 at 3.1 eV, 3.0 at 4.7 eV, 5.6 at 7.6 eV and 4.6 at 9.2 eV.", "The mean index rises by 0.0653 from 656 to 486 nm, for an Abbe number of 12.1, which doesn't count, since the crystal absorbs at or near those wavelengths.", "Sunlight (AM1.5G) offers 5.4 mA/cm² above the band gap of 2.57 eV, of which a film 500 nm thick on a mirror, with no reflection at its front, absorbs 2.6. With only the radiative loss of a perfect absorber with that gap, a film's efficiency would be 5.4%. That is as uncertain as the absorption near the edge.", "The shift exceeds the gap that it corrects, so the strength of the absorption near the edge is uncertain. Where that absorption is strong, the index is uncertain too, even at long wavelengths. In a magnet one shift for all transitions is crude, and those within an ion's own shell, which colour many such crystals, are missing. Local fields, which are strong in a molecule or a molecular ion, would lower the index most along its bonds, and can halve the birefringence. If p, d or f levels of Np form a band edge, spin–orbit coupling mixes them, which can brighten a weak or forbidden transition, though not one that parity forbids, and can shrink the spread between polarisations. r²SCAN misplaces the f levels of Np, so the transitions from or to them are unreliable.", "The remaining notes are on the crystal's structure and ground state.", "The crystal's relaxation began in space group P-1 with 9 atoms in the primitive cell, and ended within 0.03 Å of the higher symmetry of space group C2/m.", "The magnetic order is undecided, since the lowest states are too close to rank with confidence.", "The gap depends on the order: in r²SCAN and on the same k-points, another state, with opposed spins and no net moment, has a gap that is 0.15 eV wider."]}, "run_times": {"this_property": ["HSE06 single point with band energies (9 atoms, 45 k-points, bands at 9 k-points, spin-polarised): 2.5 min on 16 vCPUs (Intel Xeon).", "r²SCAN single point with independent-particle optics, 2 runs (9 atoms, 288 k-points, spin-polarised): 32 s (1 k-point for the optics, 25 empty bands) and 6.5 min (46 empty bands, k·p interpolation between the k-points) on 16 vCPUs.", "Together these used 2.6 vCPU-hours."]}}